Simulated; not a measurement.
{"formula": "AgSeF6", "space_group": "P312", "property": "optical response and colour of a metal", "method": {"name": "r²SCAN", "program": "dft", "known_error": "In our tests on 21 metals, its reflectance near 633 nm missed the measured one by 4 percentage points in the median, but by 19 to 28 in copper, TiN and AuAl₂, and in an earlier test by 38 in VN."}, "notes": ["The spectrum is that of independent particles, without local fields or spin–orbit coupling. The free electrons' damping isn't calculated, but taken as 0.1 eV. The transitions between bands are smeared by 0.1 eV, and their lifetimes, which would smooth peaks and dips, are left out.", "A reflectance is a flat surface's at normal incidence, and the colour is that of its mirror reflection in daylight. They and ε are means over polarisations. The film is free-standing and has that mean ε, and the sunlight is AM1.5G. The sphere is far smaller than the wavelength, and a value for a range is a mean over photon energy. The dip is the lowest clear local minimum from 390 to 750 nm, and its place is only rough.", "The lowest plasmon is taken as the first energy at which ε₁ rises through zero with an ε₂ under 2, or under 5 if that zero is sharp. The strongest peak of energy loss can lie far higher."], "caution": "The crystal's structure or ground state is in some doubt; see the notes after the results.", "values": {"unscreened_plasma_energy_of_free_electrons_eV": 2.13, "least_unscreened_plasma_energy_over_polarisations_eV": 1.88, "polarisation_of_plasmon_and_onset": "along c", "lowest_plasmon_eV": 1.88, "interband_onset_eV": 0.85, "width_of_clear_window_above_plasmon_eV": 2.47, "reflectance_percent": {"450 nm": 2, "550 nm": 2, "633 nm": 6, "650 nm": 8}, "permittivity_at_633_nm": {"ε1": 0.65, "ε2": 0.67}, "dip_in_reflectance": {"wavelength_nm": 510, "reflectance_percent": 1}, "interband_ε2": {"0.5 eV": 0.0, "0.75 eV": 0.1, "1 eV": 4.5, "1.25 eV": 4.6, "1.5 eV": 2.5, "2 eV": 0.61, "3 eV": 0.0, "5 eV": 1.2}, "colour_CIELAB": {"L*": 17, "a*": 22, "b*": 1, "C*": 22}, "sunlight_absorbed_by_an_opaque_piece_percent": 78, "daylight_through_a_10_nm_film_percent": 95, "width_of_hyperbolic_range_eV": 0.02, "absorption_of_a_small_sphere_in_water_um2_per_um3": {"400 to 700 nm": 3.7, "700 to 1350 nm": 22}, "mean_interband_ε2_from_800_to_2500_nm": 2.6}, "structure": {"cell": {"a": 5.204, "c": 5.044}, "sites": [["Ag", "1a", 0, 0, 0], ["Se", "1d", "1/3", "2/3", 0.5], ["F", "6l", 0.0478, 0.3733, 0.2831]], "relaxed_in": "r²SCAN", "starting_structure": "a calculated one from the Alexandria database"}, "ground_state": {"method": "r²SCAN", "program": "dft", "energy_above_hull_meV_per_atom": 86, "magnetic_order": "none"}, "notes_on_the_results": {"notes": ["The free electrons' plasma energy is 2.13 eV (1.9 across c and 2.5 along c). The plasmon is given for light polarised along c, where the crystal conducts best. That polarisation's ε₁ first rises through zero at 0.88 eV, but with an ε₂ of 2.7 that is too damped to count as a plasmon. With such a loss a zero counts only if its width is under a fifth of its energy, and this one's width is 0.20 eV, which depends on the assumed damping. The lowest zero that is sharp, or has little loss, is the plasmon at 1.88 eV. By axis, the lowest plasmons are: 0.76 eV across c and 1.88 eV (a zero at 0.88 eV is too damped) along c.", "Up to 8 eV, the mean ε₂ of the transitions between bands has local peaks of 5.3 at 1.2 eV and 2.4 at 6.2 eV. For light polarised along c, the ε₂ of the transitions between bands first reaches 1 at 0.85 eV. It stays under 1 from the plasmon up to 4.34 eV, which is a clear window of 2.47 eV.", "At 633 nm, depending on the polarisation, it reflects 3% across c and 12% along c, a contrast of 9 points.", "Between 0.5 and 5 eV, a small sphere of it in water absorbs with its most prominent peak at 1.53 eV, where its cross-section for each volume is 45 μm² per μm³ and ε is −2.5 + 1.7i for the polarisation that absorbs most. The sphere's plasmon needs ε₁ near −3.5 and a small ε₂.", "From 1.06 eV to 1.34 eV, ε₁ is negative for one polarisation and positive for another, and that is the widest of several such stretches. But to count as hyperbolic it has to be larger in size than ε₂ in both, and no such range is 0.05 eV wide. Within that stretch it comes nearest at 1.14 eV, where ε is 1.4 + 5.1i across c and −1.9 + 6.9i along c.", "The remaining notes are on the crystal's structure and ground state.", "In our runs, under 1% of the halogen-rich crystals that began from a measured structure were metals without moments. So the real crystal may distort, split its valences or take moments, and have a gap, though HSE06 seldom opened one in such a metal's own structure."]}, "run_times": {"this_property": ["r²SCAN single point with independent-particle optics (8 atoms, 9×9×9 k-mesh, 76 bands, k·p interpolation between the k-points): 39 s on 4 vCPUs (AMD EPYC)."]}}